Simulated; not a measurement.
{"formula": "Si64F", "space_group": "P-43m", "property": "relaxed structure and formation energy", "method": {"name": "r²SCAN", "program": "dft", "known_error": "On alloys and other crystals with few anions or none in our tests, it missed measured formation enthalpies by 0.05 eV per atom and volumes by 1.5% on average. Its competing phases and elements may have used any of our builds. Put on one zero, their energies agreed within 0.13 meV per atom in nine of ten, but about one magnetic run in fifty ended in another state."}, "notes": ["A learned potential took the relaxation's first steps, and DFT finished it. No distortion of lower symmetry was looked for, except any that an order of spins or orbitals brings, so the crystal may be unstable against one.", "The hull is built from a list of measured and predicted phases of these elements, in the same method. Most of those were relaxed by a learned potential and then loosely by DFT, which in a few left the potential's cell as it was.", "The states at the Fermi level are averaged over about 0.1 eV.", "A label such as Si1 counts that element's sites, in the structure's order.", "The formation energy is relative to diamond Si and F₂ molecules.", "Our list of phases has no other structure of this formula, so none was compared."], "structure": {"cell": {"a": 10.904}, "sites": [["Si", "4e", 0.1237, 0.1237, 0.1237], ["Si", "4e", 0.2492, 0.2492, 0.2492], ["Si", "4e", 0.6252, 0.6252, 0.6252], ["Si", "4e", 0.7504, 0.7504, 0.7504], ["Si", "6f", 0.2532, 0, 0], ["Si", "6g", 0.2497, 0.5, 0.5], ["Si", "12h", 0.2509, 0.5, 0], ["Si", "12i", 0.1251, 0.1251, 0.6236], ["Si", "12i", 0.3748, 0.3748, 0.1256], ["F", "1a", 0, 0, 0]], "relaxed_in": "r²SCAN", "before_relaxation": {"source": "a calculated one from the Open Quantum Materials Database", "space_group": "P-43m", "cell": {"a": 10.947}, "sites": [["Si", "4e", 0.1237, 0.1237, 0.1237], ["Si", "4e", 0.2491, 0.2491, 0.2491], ["Si", "4e", 0.6252, 0.6252, 0.6252], ["Si", "4e", 0.7504, 0.7504, 0.7504], ["Si", "6f", 0.2534, 0, 0], ["Si", "6g", 0.2496, 0.5, 0.5], ["Si", "12h", 0.251, 0.5, 0], ["Si", "12i", 0.1251, 0.1251, 0.6235], ["Si", "12i", 0.3748, 0.3748, 0.1256], ["F", "1a", 0, 0, 0]]}}, "values": {"formation_energy_eV_per_atom": -0.016, "energy_above_hull_meV_per_atom": 49, "cohesive_energy_eV_per_atom": 4.63, "band_gap_eV": 0.0, "states_at_fermi_level_per_eV_per_atom": 0.1, "unenhanced_sommerfeld_coefficient_mJ_per_K2_per_mol_of_atoms": 0.24, "density_g_per_cm3": 2.33, "volume_Å3_per_atom": 19.95, "magnetic_order": "none", "dimensions_of_bonding": 3, "is_polar": false, "nearest_neighbours_Å": {"Si–F": 2.34, "Si–Si": 2.35}, "neighbours": {"Si1": "1 F at 2.34 Å and 4 Si at 2.37 Å", "Si2, Si3, Si4, Si6, Si7, Si8 and Si9": "4 Si at 2.35 to 2.37 Å [tetrahedron]", "Si5": "4 Si (2 at 2.35 and 2 at 2.37 Å) and 1 F at 2.76 Å", "F": "10 Si (4 at 2.34 and 6 at 2.76 Å)"}, "lowest_mixture_of_other_formulas": [{"formula": "Si", "share_of_atoms": 0.981}, {"formula": "SiF4", "space_group": "I-43m", "share_of_atoms": 0.019, "formation_energy_eV_per_atom": -3.381, "structure_is_from": "the Materials Project"}], "energy_above_that_mixture_meV_per_atom": 49}, "notes_on_the_results": {"notes": ["No moments survive from a start with parallel spins.", "Its Fermi level lies about 0.3 eV below a gap of about 0.8 eV, with 1 hole between them for every 65 atoms."]}, "run_times": {"relaxation_and_ground_state": ["The learned potential PET-MAD, first guess at the structure, which DFT may not use (65 atoms): 13 s on 4 vCPUs (Intel Xeon).", "r²SCAN single point, 4 runs (65 atoms): from 14 s (32 k-points, light settings) to 69 s (256 k-points, spin-polarised) on 16 vCPUs (AMD EPYC), summing to 2.0 min.", "r²SCAN relaxation, 2 runs (65 atoms): 25 s (32 k-points, 6 steps) and 42 s (256 k-points, 2 steps) on 16 vCPUs (AMD EPYC).", "r²SCAN single point with band energies (65 atoms, 54 k-points, bands at 19 k-points): 35 s on 16 vCPUs (AMD EPYC).", "Together these used 60 vCPU-minutes."]}}